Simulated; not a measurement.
{"film": "amorphous In–Ga oxide (In:Ga = 3:1)", "defect": "one added H", "method": "Plane-wave PAW DFT in VASP 6.6.1, with the potentials In_d, Ga_d_GW, Zn, O and H, at 450 eV, in a periodic amorphous cell of about 72 metal atoms, made self-consistent at the one k-point (¼, ¼, ¼). Each run begins with a rough one in PBEsol, which in a charged cell gives a BRMIX warning, as it starts from neutral atoms. Every run is a single point at a structure that r²SCAN relaxed in our DFT code, in a cell that a learned potential had quenched. A defect's structure is a minimum from a search about one site. It needn't be the lowest there, nor its charge the stable one. The cell has one defect for about 100 O, and a uniform background cancels any charge. Its O are matched to the perfect film's by the least movement, which also names any vacant site, and a distance from the defect is from the nearest of that site and its H. r²SCAN and LAK are meta-GGAs, and HSE06 is a screened hybrid. A quadrupole coupling, as NMR sees it, is C_Q = eQV_zz/h, where V_zz is the largest principal value in size of the electric field gradient at the nucleus, with the atoms at rest and no spin. η is that tensor's asymmetry, from 0 to 1, and near 1 the sign of C_Q means little. Q is 2.85783 for ²H, −25.58 for ¹⁷O, 772 for ¹¹⁵In, 107 for ⁷¹Ga and 122 for ⁶⁷Zn, in mb (Pyykkö, Mol. Phys. 116, 1328, 2018), the last good to 8%. The cores are frozen, so their polarisation is left out. The atoms described are any H, any hydroxyl's O, the nearest metal to any H on metal and, where electrons are trapped, the nearby metal or pair of metals whose spheres gain most s electrons in r²SCAN. Beside an H, those must also match the metals that hold the electrons in our DFT code. If that leaves no O or no metal, the most changed one is added, which is that within 4 Å whose 1s level the defect moves most, up or down. In, Ga and Zn count as bonded to O within 2.65, 2.35 and 2.5 Å, and to H within 2.45, 2.2 and 2.25, and H to O within 1.3.", "film's_making": "The film is modelled by 8 cubic, periodic and stoichiometric cells of 180 atoms, with no surface and no hydrogen of their own. A learned potential cooled each from a melt, at 10 K/ps from 1,900 to 700 K, at no pressure. r²SCAN relaxed the cells to zero pressure, though a cube keeps a shear stress of about 1 GPa, and aged them: it put a vacancy (neutral, and +2) or a proton at each O, or a hydride beside each metal atom, relaxed, undid that and relaxed again, and kept any form that was over 0.04 eV lower with no O–O or metal–metal bond. A wider search can still find lower ones. A sputtered or ALD film isn't made so, and its structure may differ.", "known_errors": "Against PySCF's r²SCAN with all electrons in 11 small molecules, the gradients at In, Ga and Zn were on average 10 to 12% too small with the usual potentials, and 2 to 4% with semicore ones, which free the next s and p shells. With either they were about 4% too small at O, and 3% too large at H. In four cells of amorphous InGaZnO₄, semicore potentials raised In's by 10%, Ga's by 9% and Zn's by 4%. No value here is corrected for that. In five defects' cells with the usual potentials, a cutoff of 600 eV or four k-points moved an element's in r²SCAN by under 1% on average. No larger cell was tried, and no second code has repeated a film.", "lab_check": "Against seven measured couplings of Zn, Ga and O in crystalline oxides and hydroxides, r²SCAN's median miss was 20%, which misses our bar of 15%, LAK's 20% and HSE06's 18%. r²SCAN's were 20 to 26% too small at three Ga, 43% at the one Zn, and up to 17% too large at three O. With semicore potentials, which we tried afterwards, its median miss was 18%. We found none at In or H, or in a film.", "series": "Quadrupole couplings: added H atoms in amorphous In–Ga oxide (In:Ga = 3:1)", "cell": {"name": "cell 7, site 156", "atoms_with_no_defect": "In54 Ga18 O108", "side_Å": 13.26, "film's_density_g/cm³": 6.51}, "charge": "+1", "hydrogen_is": "a hydroxyl", "atoms_within_4_Å_of_the_defect_or_described_below,_by_their_numbers_in_this_cell,_xyz_in_Å": "H 180: 0.00 0.00 0.00; O 154: -0.44 0.53 0.73; O 156: 0.75 -0.96 -1.04; In 14: 2.15 0.76 -1.20; In 50: -0.41 -1.25 2.23; In 21: -2.10 1.49 -0.50; O 161: 0.35 1.93 -1.76; In 7: 0.67 2.44 1.12; O 114: 2.40 1.27 0.92; O 166: 1.53 -1.85 1.58; O 73: -3.18 -0.03 0.40; In 19: -1.47 -2.78 -0.74; O 138: -1.99 0.87 -2.43; In 49: 2.21 -2.40 -0.29; O 164: -1.68 -2.58 1.26; In 20: 0.50 -1.29 -3.07; O 170: -1.39 3.21 0.52; In 9: 2.73 -0.35 2.32; O 153: 0.82 -0.23 3.61; O 121: -1.96 -0.14 3.18; O 126: -1.43 -2.11 -2.74; O 116: 3.68 -0.69 -0.84; O 86: 2.22 -0.04 -3.28; O 124: -0.16 2.58 3.02; Ga 56: -0.64 1.82 -3.48; O 133: 0.66 -3.83 -0.87", "about_this_form": ["The film doesn't go back once this defect is undone, so its changes include a lasting rearrangement."], "nuclei": [{"nucleus": "²H of atom 180", "is": "a hydroxyl's H", "neighbours_(and_how_many_O_each_metal_has)": "nearest O at 1.004 and 1.60 Å; its O has In at 2.24 Å (6 O), In at 2.28 Å (5 O), In at 2.33 Å (6 O)", "C_Q_MHz": {"r²SCAN": 0.181, "LAK": 0.178, "HSE06": 0.181}, "η": {"r²SCAN": 0.03, "LAK": 0.04, "HSE06": 0.03}}, {"nucleus": "¹⁷O of atom 154", "is": "a hydroxyl's O", "neighbours_(and_how_many_O_each_metal_has)": "In at 2.24 Å (6 O), In at 2.28 Å (5 O), In at 2.33 Å (6 O); H at 1.004 Å", "from_the_defect_Å": 1.0, "in_the_perfect_film": "In at 2.11 Å (6 O), In at 2.14 Å (5 O), In at 2.15 Å (6 O), In at 2.58 Å (7 O)", "moved_from_there_Å": 0.28, "in_the_perfect_film_in_r²SCAN": {"C_Q_MHz": 3.48, "η": 0.62}, "C_Q_MHz": {"r²SCAN": -3.73, "LAK": -4.05, "HSE06": -3.7}, "η": {"r²SCAN": 0.52, "LAK": 0.45, "HSE06": 0.56}}, {"nucleus": "¹¹⁵In of atom 14", "is": "the most changed metal within 4 Å", "neighbours": "O at 2.08, 2.14, 2.19, 2.22, 2.22 and 2.23 Å; nearest metal In at 3.15 Å", "from_the_defect_Å": 2.58, "in_the_perfect_film": "O at 2.18, 2.19, 2.20, 2.23, 2.25, 2.35 and 2.58 Å; nearest metal In at 3.08 Å", "moved_from_there_Å": 0.46, "in_the_perfect_film_in_r²SCAN": {"C_Q_MHz": 122, "η": 0.29}, "C_Q_MHz": {"r²SCAN": -118, "LAK": -116, "HSE06": -125}, "η": {"r²SCAN": 0.85, "LAK": 0.87, "HSE06": 0.85}}], "other_atoms_within_4_Å": {"columns": "the atom (and its neighbours), its distance from the defect in Å, C_Q in MHz in the perfect film in r²SCAN, the same here in r²SCAN, LAK and HSE06, and η here in r²SCAN", "rows": ["O 156 (In3, was In4) 1.60 2.49 -1.71 -1.59 -1.79 0.49", "In 50 (6 O, was 5 O) 2.59 186 392 390 411 0.29", "In 21 (5 O, was 6 O) 2.62 -206 186 187 199 0.75", "O 161 (In2Ga, was In3Ga) 2.64 -3.21 -3.83 -3.73 -3.92 0.10", "In 7 (6 O) 2.77 135 -118 -118 -123 0.94", "O 114 (In4) 2.87 2.75 -2.82 -2.67 -2.97 0.37", "O 166 (In3) 2.87 4.38 4.72 4.35 4.98 0.41", "O 73 (InGa2) 3.20 5.09 5.27 4.96 5.45 0.22", "In 19 (5 O, was 6 O) 3.23 -345 -356 -354 -378 0.41", "O 138 (In2Ga) 3.26 5.16 5.60 5.20 5.87 0.12", "In 49 (6 O) 3.28 142 215 214 225 0.66", "O 164 (In3) 3.32 6.30 6.08 5.71 6.33 0.41", "In 20 (5 O) 3.37 180 195 194 205 0.57", "O 170 (In3Ga) 3.54 3.64 3.02 2.93 3.05 0.43", "In 9 (6 O) 3.60 262 240 237 251 0.86", "O 153 (In4) 3.71 -1.90 -1.29 -1.22 -1.35 0.71", "O 121 (In3Ga) 3.74 2.78 2.57 2.41 2.73 0.81", "O 126 (In4) 3.74 1.16 1.06 1.03 1.10 0.47", "O 116 (In4) 3.84 3.58 3.39 3.18 3.52 0.96", "O 86 (In4) 3.96 1.96 1.33 1.22 1.44 0.93", "O 124 (In4) 3.98 -2.10 -2.35 -2.22 -2.45 0.20", "Ga 56 (5 O) 3.98 21.3 21.7 21.9 22.3 0.39", "O 133 (In4) 3.98 -1.64 2.20 2.10 2.28 0.67"]}, "run_times": ["r²SCAN ground state, with core levels and field gradients, in VASP, 2 runs (180 to 181 atoms): 601 to 654 s each on 16 vCPUs (Intel Xeon).", "LAK ground state, with core levels and field gradients, in VASP (181 atoms): 968 s on 16 vCPUs (AMD EPYC).", "HSE06 ground state, with core levels and field gradients, in VASP (181 atoms): 2,466 s on 16 vCPUs (AMD EPYC)."]}